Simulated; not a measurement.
{"formula": "C26H34O8", "space_group": "P1", "property": "band gap", "method": {"name": "HSE06, without phonons or spin–orbit coupling, but for the values that name the coupling", "program": "dft", "known_error": "In our tests on crystals of molecules or rare-gas atoms, HSE06's gap was 2 to 4.6 eV narrower than our G₀W₀'s and 3.8 narrower than one measured band gap, though 0.3 above one edge of absorption."}, "notes": ["Coordinates of k are in the reciprocal axes of the conventional cell."], "caution": "The crystal's structure or ground state is in some doubt; see the notes after the results.", "structure": {"cell": {"a": 6.318, "b": 6.881, "c": 13.759, "alpha": 104.61, "beta": 93.5, "gamma": 102.08}, "sites": [["C", "1a", 0, 0, 0], ["C", "1a", 0.0011, 0.2263, 0.0578], ["C", "1a", 0.0102, 0.241, 0.1695], ["C", "1a", 0.0346, 0.0626, 0.6624], ["C", "1a", 0.1606, 0.6722, 0.8225], ["C", "1a", 0.2295, 0.9723, 0.028], ["C", "1a", 0.3229, 0.6679, 0.5003], ["C", "1a", 0.562, 0.7881, 0.2757], ["C", "1a", 0.5842, 0.0128, 0.3272], ["C", "1a", 0.5957, 0.473, 0.7942], ["C", "1a", 0.6074, 0.7398, 0.1655], ["C", "1a", 0.6775, 0.8287, 0.5777], ["C", "1a", 0.7479, 0.3815, 0.3404], ["C", "1a", 0.7661, 0.6053, 0.8543], ["C", "1a", 0.7862, 0.1636, 0.312], ["C", "1a", 0.7583, 0.0373, 0.8508], ["C", "1a", 0.7948, 0.6273, 0.9665], ["C", "1a", 0.8215, 0.8726, 0.1471], ["C", "1a", 0.82, 0.1037, 0.1986], ["C", "1a", 0.8147, 0.8499, 0.0309], ["C", "1a", 0.8314, 0.9137, 0.6773], ["C", "1a", 0.8915, 0.7294, 0.7058], ["C", "1a", 0.9733, 0.1541, 0.387], ["C", "1a", 0.9464, 0.7461, 0.818], ["C", "1a", 0.9613, 0.9721, 0.8838], ["C", "1a", 1.0134, 0.8049, 0.1921], ["H", "1a", 0.0508, 0.6746, 0.1379], ["H", "1a", -0.0118, 0.2009, 0.6519], ["H", "1a", 0.1279, 0.2416, 0.3739], ["H", "1a", 0.1007, 0.0753, 0.8653], ["H", "1a", 0.0995, 0.9899, 0.5947], ["H", "1a", 0.1611, 0.9276, 0.2158], ["H", "1a", 0.1447, 0.5372, 0.7586], ["H", "1a", 0.161, 0.1059, 0.7265], ["H", "1a", 0.1928, 0.6274, 0.8911], ["H", "1a", 0.2296, 0.8126, 0.0237], ["H", "1a", 0.1667, 0.6134, 0.525], ["H", "1a", 0.2728, 0.4232, 0.1026], ["H", "1a", 0.2998, 0.7907, 0.8161], ["H", "1a", 0.2934, 0.0626, 0.1053], ["H", "1a", 0.3432, 0.0257, 0.979], ["H", "1a", 0.3161, 0.7854, 0.4606], ["H", "1a", 0.4003, 0.7026, 0.2826], ["H", "1a", 0.3776, 0.5405, 0.4523], ["H", "1a", 0.4722, 0.7597, 0.1182], ["H", "1a", 0.4771, 0.3772, 0.8264], ["H", "1a", 0.5709, 0.451, 0.7132], ["H", "1a", 0.6132, 0.5767, 0.1405], ["H", "1a", 0.6091, 0.3924, 0.2922], ["H", "1a", 0.6768, 0.7385, 0.3213], ["H", "1a", 0.6545, 0.5238, 0.9833], ["H", "1a", 0.6635, 0.8921, 0.0103], ["H", "1a", 0.6761, 0.1273, 0.1577], ["H", "1a", 0.7124, 0.4229, 0.4184], ["H", "1a", 0.893, 0.4931, 0.3338], ["H", "1a", 0.8489, 0.2626, 0.0345], ["H", "1a", 0.9397, 0.2216, 0.4635], ["H", "1a", 0.939, 0.573, 0.9854], ["H", "1a", 0.9735, 0.7541, 0.2589], ["H", "1a", 0.9895, -0.0018, 0.3828], ["O", "1a", 0.1679, 0.3549, 0.2264], ["O", "1a", 0.1786, 0.3682, 0.0385], ["O", "1a", 0.4544, 0.0704, 0.383], ["O", "1a", 0.4735, 0.7582, 0.5925], ["O", "1a", 0.6343, 0.1084, 0.9052], ["O", "1a", 0.7106, 1.0138, 0.7514], ["O", "1a", 0.7419, 0.8211, 0.4966], ["O", "1a", 0.9011, 0.5791, 0.6395]], "relaxed_in": "r²SCAN+rVV10", "starting_structure": "a measured one from the Crystallography Open Database"}, "values": {"band_gap_eV": 4.5, "gap_type": "direct", "valence_top_at": "zone-boundary point k = (0, 0.5, 0)", "conduction_bottom_at": "zone-boundary point k = (0, 0.5, 0)", "least_direct_gap_eV": 4.5, "band_gap_with_spin_orbit_eV": 4.5}, "ground_state": {"method": "r²SCAN+rVV10", "program": "dft", "energy_above_hull_meV_per_atom": 182, "band_gap_eV": 3.14, "magnetic_order": "none"}, "notes_on_the_results": {"notes": ["The conduction bands are as low at the zone-boundary point k = (0.5, −0.5, 0), to within 0.01 eV.", "Spin–orbit coupling doesn't change the gap in r²SCAN on this structure, and so is taken not to change HSE06's.", "The remaining notes are on the crystal's structure and ground state.", "The crystal's relaxation moved far from the starting structure.", "Its volume ends 7% smaller than in the measured structure from which it began. The calculation leaves out thermal and zero-point expansion."]}, "run_times": {"this_property": ["HSE06 single point with band energies (68 atoms, 12 k-points, bands at 7 k-points): 1.8 min on 16 vCPUs (Intel Xeon).", "r²SCAN single point, 2 runs (68 atoms): 19 s (24 k-points) and 58 s (80 k-points) on 16 vCPUs (Intel Xeon).", "r²SCAN single point with band energies, 2 runs (68 atoms, 24 k-points): 50 s (bands at 61 k-points) and 90 s (bands at 111 k-points) on 16 vCPUs (Intel Xeon).", "r²SCAN+SOC single point with band energies (68 atoms, 24 k-points, with a search for the band edges over many further k-points): 3.3 min on 16 vCPUs (Intel Xeon).", "Together these used 2.3 vCPU-hours.", "Of these, the runs added for a study of the band edges with spin–orbit coupling (methods run: r²SCAN, r²SCAN+SOC) used 1.8 vCPU-hours.", "A calculation may also rest on runs that weren't added for it."]}}